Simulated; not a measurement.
{"formula": "V3WIr6", "space_group": "P2_1/m", "property": "relaxed structure and formation energy", "method": {"name": "r²SCAN", "program": "dft", "known_error": "On magnetic metals in our tests, it missed measured formation enthalpies by 0.08 eV per atom and volumes by 2% on average. Its competing phases and elements may have used any of our builds. Put on one zero, their energies agreed within 0.13 meV per atom in nine of ten, but about one magnetic run in fifty ended in another state."}, "notes": ["A learned potential took the relaxation's first steps, and DFT finished it. No distortion of lower symmetry was looked for, except any that an order of spins or orbitals brings, so the crystal may be unstable against one.", "The values with spin–orbit coupling rest on a further run, with no atom moved and the spins started along c. All the others leave it out.", "The hull is built from a list of measured and predicted phases of these elements, in the same method. Most of those were relaxed by a learned potential and then loosely by DFT, which in a few left the potential's cell as it was.", "In our tests the cohesive energies of 22 transition metals missed by 0.4 eV per atom on average, and a compound carries its elements' errors in proportion.", "The states at the Fermi level are averaged over about 0.1 eV.", "A label such as V1 counts that element's sites, in the structure's order.", "The formation energy is relative to bcc V, bcc W and fcc Ir.", "Our list of phases has no other structure of this formula, so none was compared.", "r²SCAN can give a metal moments that are too large, or that the real one lacks, and can choose the wrong order."], "values": {"formation_energy_eV_per_atom": -0.481, "energy_above_hull_meV_per_atom": 43, "cohesive_energy_eV_per_atom": 6.95, "band_gap_eV": 0.0, "states_at_fermi_level_per_eV_per_atom": 0.62, "unenhanced_sommerfeld_coefficient_mJ_per_K2_per_mol_of_atoms": 1.45, "density_g_per_cm3": 17.65, "volume_Å3_per_atom": 14.02, "magnetic_order": "antiferromagnetic", "kind_of_order_is_decided_in_this_method": true, "net_moment_μB_per_formula_unit": 0.0, "formation_energy_with_spin_orbit_eV_per_atom": -0.481, "band_gap_with_spin_orbit_eV": 0.0, "states_at_fermi_level_with_spin_orbit_per_eV_per_atom": 0.66, "dimensions_of_bonding": 3, "is_polar": false, "nearest_neighbours_Å": {"V–Ir": 2.63, "Ir–Ir": 2.66, "V–W": 2.69}, "neighbours": {"V1": "8 Ir at 2.63 to 2.75 Å, 1 W at 2.69 Å and 3 V (2 at 2.75 and 1 at 2.79 Å) [anticuboctahedron]", "V2": "11 Ir at 2.65 to 2.81 Å and 1 V at 2.79 Å [anticuboctahedron]", "V3": "9 Ir at 2.65 to 2.78 Å, 2 V at 2.75 Å and 1 W at 2.76 Å [anticuboctahedron]", "W": "2 V at 2.69 and 2.76 Å, 8 Ir at 2.70 to 2.78 Å and 2 W at 2.70 Å [anticuboctahedron]", "Ir1 and Ir2": "4 V at 2.63 to 2.73 Å, 3 W at 2.70 to 2.73 Å and 5 Ir at 2.69 to 2.80 Å [anticuboctahedron]", "Ir3": "5 V (3 at 2.65, 1 at 2.75 and 1 at 2.78 Å), 6 Ir at 2.66 to 2.75 Å and 1 W at 2.78 Å [anticuboctahedron]", "Ir4": "8 Ir at 2.66 to 2.75 Å and 4 V (3 at 2.69 and 1 at 2.71 Å) [anticuboctahedron]", "Ir5": "4 V (2 at 2.66 and 2 at 2.68 Å), 7 Ir at 2.68 to 2.74 Å and 1 W at 2.75 Å [anticuboctahedron]", "Ir6": "7 V (5 at 2.68, 1 at 2.72 and 1 at 2.81 Å) and 5 Ir at 2.68 to 2.76 Å [anticuboctahedron]"}, "lowest_mixture_of_other_formulas": [{"formula": "VIr", "space_group": "Cmmm", "share_of_atoms": 0.4, "formation_energy_eV_per_atom": -0.605, "structure_is_from": "the Materials Project"}, {"formula": "VIr3", "space_group": "P6_3/mmc", "share_of_atoms": 0.4, "formation_energy_eV_per_atom": -0.554, "structure_is_from": "the Materials Project"}, {"formula": "WIr", "space_group": "Pmma", "share_of_atoms": 0.2, "formation_energy_eV_per_atom": -0.301, "structure_is_from": "the Materials Project"}], "energy_above_that_mixture_meV_per_atom": 43}, "structure": {"cell": {"a": 7.227, "b": 4.361, "c": 9.427, "beta": 109.29}, "sites": [["V", "2e", 0.0877, 0.25, 0.2298], ["V", "2e", 0.3031, 0.25, 0.0328], ["V", "2e", 0.695, 0.25, 0.6339], ["W", "2e", 0.8983, 0.25, 0.4325], ["Ir", "2e", 0.0952, 0.25, 0.7345], ["Ir", "2e", 0.2986, 0.25, 0.5281], ["Ir", "2e", 0.4904, 0.25, 0.3271], ["Ir", "2e", 0.4976, 0.25, 0.8315], ["Ir", "2e", 0.6953, 0.25, 0.1286], ["Ir", "2e", 0.8911, 0.25, 0.9294]], "relaxed_in": "r²SCAN", "before_relaxation": {"source": "a calculated one from the Alexandria database", "space_group": "P2_1/m", "cell": {"a": 7.275, "b": 4.394, "c": 9.477, "beta": 109.21}, "sites": [["V", "2e", 0.0871, 0.25, 0.2324], ["V", "2e", 0.3005, 0.25, 0.0347], ["V", "2e", 0.6938, 0.25, 0.6367], ["W", "2e", 0.8988, 0.25, 0.4315], ["Ir", "2e", 0.0949, 0.25, 0.735], ["Ir", "2e", 0.2974, 0.25, 0.5274], ["Ir", "2e", 0.49, 0.25, 0.3279], ["Ir", "2e", 0.4978, 0.25, 0.8299], ["Ir", "2e", 0.6944, 0.25, 0.1283], ["Ir", "2e", 0.8906, 0.25, 0.9286]]}}, "notes_on_the_results": {"notes": ["The VIr₃ in the mixture lies 19 meV per atom below a measured form, which is in space group Pm-3m (COD 1538096)."]}, "run_times": {"relaxation_and_ground_state": ["The learned potential PET-OMat, first guess at the structure, which DFT may not use (20 atoms): 11 s on 4 vCPUs (AMD EPYC).", "r²SCAN single point (20 atoms, 36 k-points, spin-polarised): 66 s on 4 vCPUs (Intel Xeon).", "r²SCAN single point, 31 runs: from 10 s (20 atoms, 120 k-points, light settings) to 2.1 min (40 atoms, 160 k-points, spin-polarised) on 16 vCPUs (Intel Xeon), summing to 36 min.", "r²SCAN relaxation, 3 runs (spin-polarised): from 72 s (20 atoms, 140 k-points, 6 steps) to 2.0 min (40 atoms, 72 k-points, 7 steps) on 16 vCPUs (Intel Xeon), summing to 5.2 min.", "r²SCAN single point (20 atoms, 120 k-points, spin-polarised, light settings): 4.4 min on 16 vCPUs (Intel Xeon).", "r²SCAN single point with band energies (40 atoms, 160 k-points, bands at 137 k-points, spin-polarised): 4.4 min on 16 vCPUs (Intel Xeon).", "r²SCAN single point with density of states (40 atoms, 36 k-points, 288-point k-mesh for the density of states, spin-polarised): 80 s on 16 vCPUs (Intel Xeon).", "r²SCAN+SOC single point with density of states (40 atoms, 36 k-points, 288-point k-mesh for the density of states): 11 min on 16 vCPUs (Intel Xeon).", "Together these used 17 vCPU-hours."]}}